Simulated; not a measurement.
{"formula": "BeAl2O4", "space_group": "Pnma", "property": "the electronic and static permittivities, Born charges and optical vibrations at Γ", "method": {"name": "a repeat of the dielectric response, starting from the crystal as relaxed in r²SCAN", "program": "VASP 6.6.1", "run_in": "r²SCAN", "the_first_calculation_was_run_in": "r²SCAN", "as_run": ["VASP calculated the response to a field from finite fields, and the vibrations at Γ from displacements in r²SCAN, for the crystal as our DFT code relaxed it."], "by_quantity": ["birefringence: r²SCAN, of the electrons alone, at long wavelengths; in size", "refractive index: r²SCAN, of the electrons alone, at long wavelengths"], "the_first_calculation_in_general": "Perturbation theory gives the electronic permittivity and, except in most magnets, the Born charges. Where it can't take the ground state's functional, another stands in. Harmonic vibrations give the ions' part. Against measurements, r²SCAN's electronic permittivity was typically 5% off (HSE06's 2%), at worst 31% high or 66% low, and the top frequency 3%. Across 120 crystals, r²SCAN's static permittivity was typically 4% off below 20, and 21% above. Our DFT code gives the electrons' response and force constants. A repeat uses VASP. Our own scripts take slopes where runs give only forces or Berry phases, impose symmetry and sum rules, find the modes, and apply Gonze and Lee's formulas.", "caveats": ["VASP's response to a field is on a fixed k-mesh, and unlike our DFT code's has no test of its own error."]}, "notes": ["VASP calculated the response to a field from finite fields, and the vibrations at Γ from displacements in r²SCAN, for the crystal as our DFT code relaxed it.", "VASP's response to a field is on a fixed k-mesh, and unlike our DFT code's has no test of its own error. We set its finite fields up to 2.5 times as strong as those from which VASP warns of tunnelling."], "values": {"electronic_permittivity": 2.99, "static_permittivity": 8.8, "refractive_index": 1.728, "birefringence": 0.007, "lowest_optical_vibration_at_Γ_in_cm⁻¹": 162, "highest_vibration_at_Γ_without_the_longitudinal_shift_in_cm⁻¹": 959, "highest_vibration_at_Γ_with_the_longitudinal_shift_in_cm⁻¹": 1088}, "structure": {"cell": {"a": 9.403, "b": 5.473, "c": 4.422}, "sites": [["Be", "4c", 0.0925, 0.25, 0.4328], ["Al", "4a", 0, 0, 0], ["Al", "4c", 0.2726, 0.25, 0.9949], ["O", "4c", 0.0903, 0.25, 0.7868], ["O", "4c", 0.4333, 0.25, 0.241], ["O", "8d", 0.1632, 0.0157, 0.2568]], "relaxed_in": "r²SCAN", "starting_structure": "a measured one from the Crystallography Open Database"}, "notes_on_the_results": {"notes": ["Electronic permittivity ε∞, with the ions held: 2.98 along a, 3.00 along b and 2.98 along c, with a mean of 2.99. Well below the gap and above the vibrations, the mean gives a refractive index of 1.728, and the birefringence is 0.007.", "Born charges in e, as means over directions: Be +1.79 (principal values +1.64, +1.73 and +2.00), Al1 +2.83, Al2 +3.04, O1 −1.92 (principal values −2.19, −1.78 and −1.78), O2 −1.92 (principal values −2.20, −1.79 and −1.76), O3 −1.91 (principal values −2.20, −1.80 and −1.74).", "Static permittivity, with the ions free and the cell held: 9.18 along a, 8.93 along b and 8.19 along c, with a mean of 8.77. Of the 5.78 that the ions add to the mean, 0.91 comes from the vibration at 494 cm⁻¹ (kinetic energy 62% Al, 24% O and 14% Be), 0.68 from that at 524 cm⁻¹ (66% O and 32% Al) and 0.53 from that at 429 cm⁻¹ (57% Al, 26% O and 18% Be). The lowest vibration that adds 0.1 or more is at 357 cm⁻¹ (74% Al and 20% O), and adds 0.34. The polar vibrations' mean frequency, weighted by what each adds and taken over inverse squares, is 487 cm⁻¹.", "Optical vibrations at Γ, without the longitudinal shift, run from 162 to 959 cm⁻¹, and number 81. The lowest one's kinetic energy is 48% Al and 44% O, and the highest one's 78% Be and 17% O. With the field that a long polar wave brings, the highest frequency in any direction is 1088 cm⁻¹, and that vibration's kinetic energy is 59% Be and 34% O."]}, "run_times": {"this_calculation": ["VASP, r²SCAN finite-field permittivity and Born charges with their ground state (28 atoms, 40 k-points): 29 min on 16 vCPUs (Intel Xeon).", "VASP, r²SCAN forces in one displaced cell for Γ phonons, 25 runs (28 atoms, 48 k-points): 82 s to 3.8 min each on 16 vCPUs, summing to 58 min.", "Together these used 23 vCPU-hours."]}}